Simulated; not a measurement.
{"formula": "Al2Mo3O12", "space_group": "P2_1/c", "property": "the electronic and static permittivities, Born charges and optical vibrations at Γ", "method": {"name": "the dielectric response, starting from the crystal as relaxed in r²SCAN0", "program": "our DFT code", "in_general": "Perturbation theory gives the electronic permittivity and, except in most magnets, the Born charges. Where it can't take the ground state's functional, another stands in. Harmonic vibrations give the ions' part. Against measurements, r²SCAN's electronic permittivity was typically 5% off (HSE06's 2%), at worst 31% high or 66% low, and the top frequency 3%. Across 120 crystals, r²SCAN's static permittivity was typically 4% off below 20, and 21% above. Our DFT code gives the electrons' response and force constants. A repeat uses VASP. Our own scripts take slopes where runs give only forces or Berry phases, impose symmetry and sum rules, find the modes, and apply Gonze and Lee's formulas."}, "values": {"electronic_permittivity": null, "static_permittivity": null, "refractive_index": null, "birefringence": null, "lowest_optical_vibration_at_Γ_in_cm⁻¹": null, "highest_vibration_at_Γ_without_the_longitudinal_shift_in_cm⁻¹": null, "highest_vibration_at_Γ_with_the_longitudinal_shift_in_cm⁻¹": null}, "structure": {"cell": {"a": 15.379, "b": 9.019, "c": 15.343, "beta": 109.05}, "sites": [["Al", "4e", 0.0535, 0.0391, 0.1782], ["Al", "4e", 0.1848, 0.0287, 0.5664], ["Al", "4e", 0.3173, 0.5354, 0.4359], ["Al", "4e", 0.423, 0.5239, 0.8126], ["Mo", "4e", 0.0173, 0.7473, 0.0149], ["Mo", "4e", 0.132, 0.122, 0.7737], ["Mo", "4e", 0.2194, 0.6238, 0.866], ["Mo", "4e", 0.2571, 0.113, 0.1151], ["Mo", "4e", 0.3818, 0.6157, 0.233], ["Mo", "4e", 0.4876, 0.2481, 0.4915], ["O", "4e", 0.0109, 0.6101, 0.5892], ["O", "4e", 0.0155, 0.6817, 0.4081], ["O", "4e", 0.0445, 0.4973, 0.2794], ["O", "4e", 0.076, 0.1286, 0.5014], ["O", "4e", 0.0963, 0.1931, 0.2645], ["O", "4e", 0.1181, 0.6473, 0.0625], ["O", "4e", 0.1288, 0.5951, 0.7636], ["O", "4e", 0.1517, 0.0725, 0.13], ["O", "4e", 0.1632, 0.0794, 0.6776], ["O", "4e", 0.2022, 0.5245, 0.9563], ["O", "4e", 0.2295, 0.1038, 0.871], ["O", "4e", 0.2302, 0.6868, 0.3901], ["O", "4e", 0.2521, 0.2056, 0.5743], ["O", "4e", 0.277, 0.5112, 0.537], ["O", "4e", 0.2912, 0.5703, 0.1346], ["O", "4e", 0.3218, 0.5666, 0.8519], ["O", "4e", 0.3448, 0.0973, 0.2206], ["O", "4e", 0.3578, 0.5603, 0.3316], ["O", "4e", 0.396, 0.692, 0.7361], ["O", "4e", 0.4063, 0.1127, 0.9814], ["O", "4e", 0.4055, 0.6764, 0.5001], ["O", "4e", 0.4525, 0.1356, 0.3945], ["O", "4e", 0.4805, 0.525, 0.2295], ["O", "4e", 0.4999, 0.645, 0.9089]], "relaxed_in": "r²SCAN0", "starting_structure": "a measured one from the Crystallography Open Database"}, "notes_on_the_results": {"notes": ["Permittivity: no result. This cell's response would need more memory than we allow."]}, "run_times": {"this_calculation": ["Our DFT code, r²SCAN0 DFPT Γ-point phonons with their ground state, out of memory (136 atoms, 2 k-points): 2.4 h on 32 vCPUs (Intel Xeon)."]}}